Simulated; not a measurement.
{"formula": "CaYAu5Ga2", "space_group": "P4/mmm", "property": "Mössbauer parameters", "of": {"nucleus": "197Au"}, "method": {"name": "r²SCAN", "program": "dft", "known_error": "Those of linear gold(I) were 11 to 38% too small, and those of square-planar gold(III) up to 1.9 mm/s off, most of all where the measured one is near zero."}, "notes": ["Spin–orbit coupling is left out, which can move the gradients at and beside Au. In our tests it moved some heavy elements' by next to nothing, and Bi's in Bi₂Se₃ by over half.", "Where the asymmetry is near 1, the signs and Vzz's axis say little.", "The line was fitted to shifts from −1.47 to +2.45 mm/s, so one outside that range may be further off."], "caution": "Some of these results are doubtful; see the notes after them.", "values": {"sites": {"Au1": {"isomer_shift_mm_per_s": null, "quadrupole_splitting_mm_per_s": -0.19}, "Au2": {"isomer_shift_mm_per_s": null, "quadrupole_splitting_mm_per_s": 1.54, "Vzz_1e21_V_per_m2": 12.7, "asymmetry": 0.95, "Vzz_axis": "at right angles to c"}}}, "structure": {"cell": {"a": 4.451, "c": 8.961}, "sites": [["Ca", "1a", 0, 0, 0], ["Y", "1b", 0, 0, 0.5], ["Au", "1c", 0.5, 0.5, 0], ["Au", "4i", 0, 0.5, 0.2294], ["Ga", "2h", 0.5, 0.5, 0.3656]], "relaxed_in": "r²SCAN", "starting_structure": "a calculated one from the Alexandria database"}, "ground_state": {"method": "r²SCAN", "program": "dft", "energy_above_hull_meV_per_atom": 94, "magnetic_order": "none"}, "notes_on_the_results": {"notes": ["The parameters are for atoms at rest. Velocities are for the γ ray of 77.3 keV. The splitting has the sign of eQVzz, for the ground level's tabulated quadrupole moment Q of +547 mb (Stone, IAEA, INDC(NDS)-0833, 2021). A site's number counts its element's sites in the structure's order.", "At Au1 the isomer shift comes out as +2.20 mm/s.", "At Au1, a coarser mesh of k-points changes the quadrupole splitting by 0.05 mm/s.", "So its gradient, in 10²¹ V/m², isn't given as a value: Vzz = −1.76 along c (towards a neighbouring Ga) and η = 0.", "At Au2 the isomer shift comes out as +3.43 mm/s.", "By Löwdin's projections in the DFT code, Au1's d orbitals hold 9.69 electrons, and dxy + dx²−y² − (dxz + dyz)/2 − dz² is 0.00, with z along the axis of Vzz; Au2's d orbitals hold 9.65 electrons, and dxy + dx²−y² − (dxz + dyz)/2 − dz² is −0.05, with z along the axis of Vzz. These counts move charge from anions to cations, so they compare only between sites with like neighbours, and to about 0.03 electron. A positive imbalance makes Vzz more positive, but uneven p orbitals, which aren't counted, often outweigh it.", "The isomer shift is against a source in Pt, from the density at the nucleus by a straight line that is fitted to the measured shifts of 12 sites. It misses those by nearly a fifth of their range, so the shift isn't given as a value."]}, "run_times": {"this_property": ["r²SCAN single point with electric field gradients (9 atoms, 2,250 k-points): 2.3 min on 4 vCPUs (Intel Xeon).", "r²SCAN single point with electric field gradients on a coarser k-mesh as a check (9 atoms, 980 k-points): 55 s on 4 vCPUs (Intel Xeon).", "r²SCAN single point (9 atoms, 486 k-points): 30 s on 4 vCPUs (AMD EPYC).", "Together these used 15 vCPU-minutes."]}}